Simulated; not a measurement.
{"formula": "Cs2PdSe8", "space_group": "I4_1/acd", "property": "the band gap in LAK, TASK, mTASK or HLE17, semilocal stand-ins for a hybrid", "method": {"name": "a meta-GGA made for gaps, starting from the crystal as relaxed in r²SCAN+rVV10", "program": "VASP 6.6.1", "settings": {"functional": "TASK"}, "run_in": "TASK", "in_general": "Each meta-GGA is self-consistent on the ground state's structure and magnetic order, without spin–orbit coupling. Against measured gaps, our mean signed errors for s–p semiconductors and for insulators over 4.5 eV were: TASK +0.1 and −0.5 eV, mTASK +0.4 and +0.5, LAK −0.2 and −2.4, HLE17 −0.3 and −1.7, and r²SCAN −0.6 and −2.5. All were low for oxides with empty d shells, and TASK averaged −0.7 in oxides and fluorides. VASP gives the levels, and our own scripts find the band edges. Any check in GPAW calls Libxc through a wrapper of our own for LAK and HLE17, and makes some of its PAW files afresh."}, "values": {"band_gap_in_TASK_in_eV": 1.78, "excess_of_the_least_direct_gap_over_the_band_gap_in_TASK_in_eV": 0}, "structure": {"origin_choice": 2, "cell": {"a": 15.015, "c": 12.819}, "sites": [["Cs", "16f", 0.1164, 0.3664, 0.125], ["Pd", "8a", 0, 0.25, 0.375], ["Se", "32g", 0.0295, 0.0902, 0.8856], ["Se", "32g", 0.0953, 0.0031, 0.343]], "relaxed_in": "r²SCAN+rVV10", "starting_structure": "a calculated one from the Materials Project"}, "notes_on_the_results": {"notes": ["Band gap in TASK, by VASP, on the structure that r²SCAN+rVV10 gave: 1.78 eV, direct, at a point near k = (1, 0, 0.07). Here k is in the reciprocal axes of the conventional cell.", "Band gap in r²SCAN+rVV10 itself, by our DFT code in the ground state: 1.37 eV, direct, at a point near k = (1, 0, 0.07)."]}, "run_times": {"this_calculation": ["VASP, TASK ground state and band-edge search (44 atoms, 2×2×2 k-mesh): 90 min on 16 vCPUs (AMD EPYC)."]}}